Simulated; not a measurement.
{"formula": "La5Si3", "space_group": "I4/mcm", "property": "relaxed structure and ground state", "method": {"name": "LAK", "program": "VASP 6.6.1", "in_general": "The crystal is relaxed with density functional theory in VASP, a plane-wave PAW code, using LAK, a meta-GGA functional, with spin. DFT starts from a learned potential's guess (PET-MAD or PET-OMat) where that lies near the starting structure, and from the starting structure too where the guess goes far. A few collinear magnetic orders are tried wherever a moment survives, and the relaxation keeps the starting symmetry unless such an order lowers it. All this is at 0 K, for perfectly ordered crystals, without zero-point energy, spin–orbit coupling, a Hubbard U or long-range dispersion forces. VASP gives the energies, forces and stresses, and our own optimiser moves the atoms and the cell, with the stress corrected for the finite cutoff."}, "values": {"volume_Å3_per_atom": 29.53, "density_g_per_cm3": 5.47, "formation_energy_eV_per_atom": -0.579, "band_gap_eV": 0.0, "magnetic_order": "ferromagnetic", "net_spin_moment_μB_per_formula_unit": 0.9, "largest_atomic_spin_moment_μB": 0.39}, "structure": {"cell": {"a": 8.103, "c": 14.391}, "sites": [["La", "4c", 0, 0, 0], ["La", "16l", 0.1776, 0.6776, 0.1457], ["Si", "4a", 0, 0, 0.25], ["Si", "8h", 0.3889, 0.8889, 0]], "relaxed_in": "LAK", "starting_structure": "a measured one from the Crystallography Open Database", "before_relaxation": {"space_group": "I4/mcm", "cell": {"a": 7.976, "c": 14.107}, "sites": [["La", "4c", 0, 0, 0], ["La", "16l", 0.1769, 0.6769, 0.1466], ["Si", "4a", 0, 0, 0.25], ["Si", "8h", 0.3865, 0.8865, 0]]}}, "measured": ["Measured at an unlisted temperature: a = 7.976 Å and c = 14.107 Å (Gout et al., Journal of Alloys and Compounds 338, 153, 2002; COD 1531377). The relaxed volume is 5.3% larger. In the measured cell, the relaxed fractional coordinates put every atom within 0.03 Å of its measured place."], "notes_on_the_results": {"notes": ["Relaxed La₅Si₃: space group I4/mcm, 16 atoms in the primitive cell, 29.53 Å³ per atom, 5.47 g/cm³", "Neighbours: La1 has 6 Si (4 at 3.28 and 2 at 3.60 Å) and 8 La at 3.65 Å. La2 has 5 Si (2 at 3.19, 1 at 3.20 and 2 at 3.34 Å) and 11 La at 3.43 to 4.22 Å. Si1 has 10 La (8 at 3.34 and 2 at 3.60 Å). Si2 has 1 Si at 2.55 Å and 8 La (4 at 3.19, 2 at 3.20 and 2 at 3.28 Å).", "Formation energy: −0.579 eV per atom, from double hcp La (space group P6_3/mmc, antiferromagnetic in LAK, unlike the real metal) and Si (space group Fd-3m).", "Magnetism: ferromagnetic, with a net moment of 0.90 μB per formula unit (μ₀M = 0.044 T). The moments within atomic spheres, whose radii are about 0.4 of each atom's shortest bond and so grow with it, are La1 0.39, La2 0.05, Si1 −0.04 μB.", "This is the lowest state found from eight collinear starts (one more did not converge). On the structure relaxed from parallel spins, rougher runs with fewer k-points give the states these energies in meV per magnetic atom, by the share of La1–La1 pairs that are opposed: parallel, 0; half at 5.73 Å and all at 7.20 Å (0.2 μB on La), +71; half at 5.73 Å and none at 7.20 Å (0.2 μB on La), +78; no moments, +102. With each relaxed and with the full k-points, the best other state lies 61 meV per magnetic atom higher. The atoms that count as magnetic here are 1/5 of the La.", "Band gap (LAK): none, so it is a metal. The density of states at the Fermi level, averaged over about 0.1 eV, is 0.70 per eV per atom. Its spin polarisation is 47%, in favour of the majority spin."]}, "run_times": {"this_calculation": ["VASP, LAK single point, 4 runs (16 atoms, light settings): from 6.5 min (75 k-points) to 28 min (16 k-points, spin-polarised) on 4 vCPUs (AMD EPYC), summing to 71 min.", "VASP, LAK single point, 9 runs (spin-polarised): from 6.9 min (16 atoms, 75 k-points, light settings) to 89 min (32 atoms, 60 k-points) on 16 vCPUs, summing to 5.9 h.", "The learned potential PET-OMat, finite-difference Hessian to precondition DFT's relaxation, 2 runs: 7 s (16 atoms) and 24 s (32 atoms) on 4 vCPUs (Intel Xeon).", "VASP, LAK relaxation (16 atoms, 75 k-points, spin-polarised, 5 steps): 64 min on 16 vCPUs (AMD EPYC).", "VASP, LAK relaxation (32 atoms, 32 k-points, spin-polarised, 4 steps): 2.3 h on 32 vCPUs (AMD EPYC).", "VASP, LAK single point, unfinished (64 atoms, 16 k-points, spin-polarised, light settings): 6.0 h on 16 vCPUs (AMD EPYC).", "VASP, LAK single point with band energies (16 atoms, 5×5×5 k-mesh, bands at 49 k-points, spin-polarised): 22 min on 16 vCPUs (Intel Xeon).", "Together these used 292 vCPU-hours."]}}